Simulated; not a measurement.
{"formula": "InGaSe2", "space_group": "I4/mcm", "property": "plasma frequency and Fermi velocity", "method": {"name": "r²SCAN+rVV10", "program": "The DFT code and BoltzTraP2 26.3.1", "known_error": "In our tests on 28 metals, its plasma frequencies missed the measured ones by 13% in the median and were mostly too high, most of all in the magnets Fe and FeSn, at 1.7 and 2.6 times the measured."}, "notes": ["BoltzTraP2 interpolated the bands from 265 irreducible k-points. The sums over the Fermi surface are at 300 K, without spin–orbit coupling. The plasma frequency is Drude's, unscreened. All electrons are taken to have one mean free path λ, which isn't calculated. Correlations that make electrons heavier are left out.", "The remaining notes are on the crystal's structure and ground state.", "A crystal with this formula and space group has been made, but this one began from another, predicted structure, and needn't have the same arrangement of atoms."], "caution": "The crystal's structure or ground state is in some doubt; see the notes after the results.", "structure": {"cell": {"a": 8.15, "c": 6.045}, "sites": [["In", "4c", 0, 0, 0], ["Ga", "4b", 0, 0.5, 0.25], ["Se", "8h", 0.163, 0.663, 0]], "relaxed_in": "r²SCAN+rVV10", "starting_structure": "a calculated one from the Alexandria database"}, "values": {"plasma_frequency_eV": 1.69, "rms_fermi_velocity_1e5_m_per_s": 6.22, "resistivity_times_mean_free_path_1e-16_ohm_m2": 120, "lowest_plasma_frequency_eV": 1.35, "highest_plasma_frequency_eV": 2.21, "resistivity_times_mean_free_path_along_best_axis_1e-16_ohm_m2": 89.2, "resistivity_times_mean_free_path_along_worst_axis_1e-16_ohm_m2": 144}, "ground_state": {"method": "r²SCAN+rVV10", "program": "dft", "energy_above_hull_meV_per_atom": 38, "magnetic_order": "none"}, "notes_on_the_results": {"notes": ["The plasma frequency is 1.35 eV in the ab plane and 2.21 along c, with a root mean square of 1.69. On their own k-mesh, these sums have 0.070 states per eV and atom at the Fermi level.", "The resistivity times λ is 144 × 10⁻¹⁶ Ω m² in the ab plane and 89.2 along c, with a harmonic mean of 120.", "The remaining notes are on the crystal's structure and ground state.", "Learned potentials relaxed some other structures of this formula and put them higher, and DFT didn't calculate them, so one may still be lower."]}, "run_times": {"this_property": ["r²SCAN+rVV10 single point with band energies (8 atoms, 256 k-points, bands at 46 k-points): 15 s on 4 vCPUs (AMD EPYC).", "r²SCAN+rVV10 single point with band energies, 4 runs (8 atoms, 256 k-points): from 10 s (bands at 265 k-points) to 19 s (bands at 320 k-points) on 16 vCPUs (AMD EPYC), summing to 57 s.", "BoltzTraP2, band interpolation and Boltzmann transport, 3 runs (8 atoms, 2 bands): from 3 s (46 irreducible k-points) to 4 s (265 irreducible k-points) on 4 vCPUs (AMD EPYC), summing to 10 s.", "Together these used 17 vCPU-minutes."]}}